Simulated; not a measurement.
{"formula": "TiPd12Au3", "space_group": "P4/mmm", "property": "magnetic moments under pressure", "method": {"name": "r²SCAN, from cells of slightly less and more volume with the shape and atoms relaxed, at 0 K", "program": "dft", "known_error": "In our tests of r²SCAN on three strongly magnetic metals, the net moment's fall with pressure was within 12% of the measured one in two of them, but three times too small in YFe₂, and in 29 crystals whose d ln m/d ln V was 1 or more, another meta-GGA found no magnetic order in half, and typically differed by a factor of two in the rest."}, "notes": ["The values leave out spin–orbit coupling."], "caution": "The crystal's structure or ground state is in some doubt; see the notes after the results.", "structure": {"cell": {"a": 3.943, "c": 15.802}, "sites": [["Ti", "1a", 0, 0, 0], ["Pd", "1c", 0.5, 0.5, 0], ["Pd", "1d", 0.5, 0.5, 0.5], ["Pd", "2h", 0.5, 0.5, 0.2462], ["Pd", "4i", 0, 0.5, 0.1179], ["Pd", "4i", 0, 0.5, 0.374], ["Au", "1b", 0, 0, 0.5], ["Au", "2g", 0, 0, 0.2473]], "relaxed_in": "r²SCAN", "starting_structure": "a calculated one from the Alexandria database"}, "values": {"log_moment_slope_with_log_volume": null, "hydrostatic_bulk_modulus_GPa": 179}, "ground_state": {"method": "r²SCAN", "program": "dft", "energy_above_hull_meV_per_atom": 15, "magnetic_order": "ferromagnetic", "kind_of_order_is_decided_in_this_method": false}, "notes_on_the_results": {"notes": ["With 2% less and more volume (steps of 0.02 in ln V), and the shape and atoms relaxed, in the same magnetic order, the pressure changes by +3.78 and −3.38 GPa, which is a bulk modulus of 179 GPa. Each 1% of volume changes a by 0.33% and c by 0.33%.", "The moments are too weak for a slope, at 0.048 μB per atom. From the squeezed cell to the stretched one, the integral of the spin density's size is 0.030, 0.048 and 0.062 μB per atom.", "The remaining notes are on the crystal's structure and ground state.", "The magnetic order is undecided, since the lowest states are too close to rank with confidence. DFT often gives a metal weak moments that the real one lacks, so this one's may not be real."]}, "run_times": {"this_property": ["r²SCAN relaxation in a fixed cell, 5 runs (16 atoms, 392 k-points, spin-polarised): from 52 s (1 step) to 3.0 min (2 steps) on 16 vCPUs (Intel Xeon), summing to 8.4 min."]}}